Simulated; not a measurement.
{"formula": "Zr3Si", "space_group": "I4/mmm", "property": "relaxed structure and formation energy", "method": {"name": "r²SCAN", "program": "dft", "known_error": "On alloys and other crystals with few anions or none in our tests, it missed measured formation enthalpies by 0.05 eV per atom and volumes by 1.5% on average. Its competing phases and elements may have used any of our builds. Put on one zero, their energies agreed within 0.13 meV per atom in nine of ten, but about one magnetic run in fifty ended in another state."}, "notes": ["A learned potential took the relaxation's first steps, and DFT finished it. No distortion of lower symmetry was looked for, except any that an order of spins or orbitals brings, so the crystal may be unstable against one.", "The hull is built from a list of measured and predicted phases of these elements, in the same method. Most of those were relaxed by a learned potential and then loosely by DFT, which in a few left the potential's cell as it was.", "In our tests the cohesive energies of 22 transition metals missed by 0.4 eV per atom on average, and a compound carries its elements' errors in proportion.", "The states at the Fermi level are averaged over about 0.1 eV.", "A label such as Zr1 counts that element's sites, in the structure's order.", "The formation energy is relative to ω-Zr (lower in r²SCAN than its usual form) and diamond Si."], "caution": "Some of these results are doubtful; see the notes after them.", "values": {"formation_energy_eV_per_atom": -0.324, "energy_above_hull_meV_per_atom": 296, "cohesive_energy_eV_per_atom": 5.76, "band_gap_eV": 0.0, "states_at_fermi_level_per_eV_per_atom": 0.83, "unenhanced_sommerfeld_coefficient_mJ_per_K2_per_mol_of_atoms": 1.96, "density_g_per_cm3": 6.18, "volume_Å3_per_atom": 20.27, "magnetic_order": "none", "dimensions_of_bonding": 3, "is_polar": false, "nearest_neighbours_Å": {"Zr–Si": 2.96, "Zr–Zr": 2.96}, "neighbours": {"Zr1": "4 Si at 2.96 Å and 8 Zr at 3.12 Å [cuboctahedron]", "Zr2": "8 Zr (4 at 2.96 and 4 at 3.12 Å) and 4 Si at 3.12 Å [cuboctahedron]", "Si": "12 Zr (4 at 2.96 and 8 at 3.12 Å) [cuboctahedron]"}, "lowest_mixture_of_other_formulas": [{"formula": "Zr2Si", "space_group": "I4/mcm", "share_of_atoms": 0.75, "formation_energy_eV_per_atom": -0.827, "structure_is_from": "the Materials Project"}, {"formula": "Zr", "share_of_atoms": 0.25}], "energy_above_that_mixture_meV_per_atom": 296}, "measured": ["Measured on SiZr3 (Ti3P type, P42/n): band gap 0 eV (a metal, no gap).", "Measured on Zr3Si (P42/n): formation enthalpy -52 kcal/mol (single crystal, 298.15 K).", "Measured on Zr3Si (P42/n): formation enthalpy -52 kcal/mol, or -0.564 eV/atom (single crystal, 298.15 K)."], "structure": {"cell": {"a": 4.182, "c": 9.272}, "sites": [["Zr", "2a", 0, 0, 0], ["Zr", "4d", 0, 0.5, 0.25], ["Si", "2b", 0, 0, 0.5]], "relaxed_in": "r²SCAN", "before_relaxation": {"source": "a guess, made by putting other elements into a known structure and scaling its cell", "space_group": "I4/mmm", "cell": {"a": 4.156, "c": 9.137}, "sites": [["Zr", "2a", 0, 0, 0], ["Zr", "4d", 0, 0.5, 0.25], ["Si", "2b", 0, 0, 0.5]]}}, "notes_on_the_results": {"notes": ["In a separate calculation of its elastic constants at 0 K, a strain lowered the structure's energy, so it came out mechanically unstable. These values are for it undistorted.", "Another structure of this formula, one from the Materials Project in space group P4_2/n, lies 272 meV per atom below the crystal. That structure has a formation energy of −0.596 eV per atom and 20.7 Å³ per atom, and is listed with 32 atoms in its primitive cell. On its own mesh of k-points, that structure's gap is zero in r²SCAN. The Materials Project or the COD lists a sample in that space group.", "No lower state came from starting with parallel or opposed spins."]}, "run_times": {"relaxation_and_ground_state": ["The learned potential PET-MAD, first guess at the structure, which DFT may not use (4 atoms): 10 s on 4 vCPUs (Intel Xeon).", "r²SCAN single point, 10 runs: from 5 s (4 atoms, 400 k-points, light settings) to 15 s (8 atoms, 196 k-points, spin-polarised, light settings) on 4 vCPUs (AMD EPYC), summing to 89 s.", "r²SCAN single point (8 atoms, 256 k-points, spin-polarised, light settings): 9 s on 16 vCPUs (AMD EPYC).", "r²SCAN relaxation (4 atoms, 512 k-points, 5 steps): 9 s on 4 vCPUs (AMD EPYC).", "r²SCAN relaxation (4 atoms, 3,087 k-points, 4 steps): 9 s on 16 vCPUs (AMD EPYC).", "r²SCAN single point with band energies (4 atoms, 600 k-points, bands at 284 k-points): 15 s on 4 vCPUs (AMD EPYC).", "Together these used 13 vCPU-minutes."]}}